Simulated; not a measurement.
{"formula": "La7Sn3N2", "space_group": "Cmmm", "property": "Bader charges", "method": {"name": "r²SCAN, with Bader's analysis of the density", "program": "our DFT code", "known_error": "In our tests on over 100 crystals, our DFT code's and VASP's mean charges of an element differed by 0.01 e in the median, and by about 0.3 e at most, in perchlorates, where our DFT code's match a calculation with all the electrons."}, "notes": ["Sites are numbered by element in the order of the structure's list, and are given only where an element's atoms differ by 0.05 e or more.", "A Bader charge is not an oxidation state: in a salt it's usually smaller, and in an alloy it also counts how the atoms share the space.", "Our own script averages the atoms' charges, and gives any maximum of the density on a bond between two like atoms of a non-metal or metalloid to those atoms.", "Electrons between the atoms, as in an electride, count as an atom's unless the density has a maximum there.", "The values leave out spin–orbit coupling."], "values": {"mean_charges_e": {"La": 1.29, "Sn": -1.8, "N": -1.83}, "charges_of_unlike_sites_e": {"La1": 1.18, "La2": 1.33, "La3": 1.31, "La4": 1.3, "Sn1": -1.95, "Sn2": -1.73}, "mean_basin_volumes_Å3": {"La": 24.5, "Sn": 43.4, "N": 14.7}}, "structure": {"cell": {"a": 5.158, "b": 25.805, "c": 4.977}, "sites": [["La", "2a", 0, 0, 0], ["La", "4i", 0, 0.201, 0], ["La", "4i", 0, 0.3988, 0], ["La", "4j", 0, 0.0958, 0.5], ["Sn", "2c", 0.5, 0, 0.5], ["Sn", "4j", 0, 0.31, 0.5], ["N", "4i", 0, 0.1034, 0]], "relaxed_in": "r²SCAN", "starting_structure": "a calculated one from the Alexandria database"}, "ground_state": {"method": "r²SCAN", "program": "our DFT code", "energy_above_hull_meV_per_atom": 38, "magnetic_order": "none"}, "run_times": {"this_property": ["Our DFT code, r²SCAN single point with Bader charges (12 atoms, 288 k-points): 20 s on 16 vCPUs (AMD EPYC)."]}}